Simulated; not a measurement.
{"formula": "RbPbScBr6", "space_group": "P-31c", "property": "relaxed structure and formation energy", "method": {"name": "r²SCAN+rVV10", "program": "dft"}, "notes": ["A learned potential took the relaxation's first steps, and DFT finished it. No distortion of lower symmetry was looked for, except any that an order of spins or orbitals brings, so the crystal may be unstable against one.", "The values with spin–orbit coupling rest on a further run, with no atom moved. All the others leave it out. In our tests on four compounds of Pb, formation energies lay 0.12 eV per atom below measured enthalpies on average without the coupling, and 0.03 below with it.", "The hull is built from a list of measured and predicted phases of these elements, in the same method. Most of those were relaxed by a learned potential and then loosely by DFT, which in a few left the potential's cell as it was.", "In our tests the cohesive energies of 22 transition metals missed by 0.4 eV per atom on average, and a compound carries its elements' errors in proportion.", "Without spin–orbit coupling, which lowers free atoms of Tl, Pb, Bi and Po, the cohesive energy is too high.", "The formation energy is relative to bcc Rb, fcc Pb, hcp Sc (ferromagnetic in r²SCAN+rVV10, unlike the real metal; the moments lower that metal by about 40 meV per Sc atom) and solid Br₂.", "Our list of phases has no other structure of this formula, so none was compared.", "The gap of a halide in r²SCAN+rVV10 is typically 25 to 35% too narrow, by our tests.", "With spin–orbit coupling a gap in r²SCAN+rVV10 is usually too narrow, so it needn't be nearer the real one than the gap without."], "structure": {"cell": {"a": 7.457, "c": 13.78}, "sites": [["Rb", "2b", 0, 0, 0], ["Pb", "2c", "1/3", "2/3", 0.25], ["Sc", "2d", "2/3", "1/3", 0.25], ["Br", "12i", 0.036, 0.3905, 0.6358]], "relaxed_in": "r²SCAN+rVV10", "before_relaxation": {"source": "a calculated one from the Alexandria database", "space_group": "P-31c", "cell": {"a": 7.532, "c": 14.745}, "sites": [["Rb", "2b", 0, 0, 0], ["Pb", "2c", "1/3", "2/3", 0.25], ["Sc", "2d", "2/3", "1/3", 0.25], ["Br", "12i", 0.0371, 0.3893, 0.6428]]}}, "values": {"formation_energy_eV_per_atom": -1.649, "energy_above_hull_meV_per_atom": 41, "cohesive_energy_eV_per_atom": 3.54, "band_gap_eV": 3.42, "gap_is_direct": true, "least_direct_gap_eV": 3.42, "density_g_per_cm3": 4.09, "volume_Å3_per_atom": 36.87, "magnetic_order": "none", "formation_energy_with_spin_orbit_eV_per_atom": -1.615, "band_gap_with_spin_orbit_eV": 3.2, "least_direct_gap_with_spin_orbit_eV": 3.2, "dimensions_of_bonding": 3, "is_polar": false, "nearest_neighbours_Å": {"Sc–Br": 2.66, "Pb–Br": 3.01, "Rb–Br": 3.36}, "neighbours": {"Rb": "6 Br at 3.36 Å [RbBr₆ octahedron]", "Pb": "6 Br at 3.01 Å [PbBr₆ octahedron, angles 75 to 96°]", "Sc": "6 Br at 2.66 Å [ScBr₆ octahedron, angles 88 to 96°]", "Br": "1 Sc at 2.66 Å, 1 Pb at 3.01 Å and 1 Rb at 3.36 Å"}, "lowest_mixture_of_other_formulas": [{"formula": "RbPb2Br5", "space_group": "I4/mcm", "share_of_atoms": 0.444, "formation_energy_eV_per_atom": -1.324, "structure_is_from": "the Materials Project"}, {"formula": "ScBr3", "space_group": "R-3", "share_of_atoms": 0.296, "formation_energy_eV_per_atom": -1.954, "structure_is_by_analogy": true}, {"formula": "Rb3Sc2Br9", "space_group": "P6_3/mmc", "share_of_atoms": 0.259, "formation_energy_eV_per_atom": -2.017, "structure_is_from": "the Materials Project"}], "energy_above_that_mixture_meV_per_atom": 41}, "notes_on_the_results": {"notes": ["Through its 6 Br, Pb shares edges with 3 Sc. Through its 6 Br, Sc shares edges with 3 Pb. That count leaves out Rb.", "No moments survive from a start with parallel spins.", "The band gap is direct, at a point near k = (0.41, −0.2, 0.03). Here k is in the reciprocal axes of the conventional cell."], "on_the_method": {"known_error": "On compounds with a large volume per atom in our tests, it missed measured formation enthalpies by 0.06 eV per atom and volumes by 1.7% on average. Its competing phases and elements may have used any of our builds. Put on one zero, their energies agreed within 0.13 meV per atom in nine of ten, but about one magnetic run in fifty ended in another state."}}, "run_times": {"relaxation_and_ground_state": ["The learned potential PET-MAD, first guess at the structure, which DFT may not use (18 atoms): 11 s on 4 vCPUs (Intel Xeon).", "r²SCAN+rVV10 single point, 2 runs (18 atoms): 9 s (12 k-points) and 48 s (18 k-points, spin-polarised) on 4 vCPUs (Intel Xeon).", "r²SCAN+rVV10 relaxation, 3 runs (18 atoms): from 8 s (75 k-points, 2 steps) to 18 s (18 k-points, 7 steps) on 16 vCPUs (Intel Xeon), summing to 36 s.", "r²SCAN+rVV10 single point with band energies, 2 runs (18 atoms, 18 k-points): 12 s (bands at 29 k-points) and 21 s (bands at 25 k-points) on 16 vCPUs (Intel Xeon).", "r²SCAN+rVV10+SOC single point with band energies, 2 runs (18 atoms, 12 k-points): 17 s (bands at 10 k-points) and 32 s (with a search for the band edges over many further k-points) on 16 vCPUs (Intel Xeon).", "Together these used 36 vCPU-minutes."]}}